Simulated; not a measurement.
{"formula": "Na2ScPaTe4", "space_group": "P2/m", "property": "relaxed structure and formation energy", "method": {"name": "r²SCAN+rVV10", "program": "dft", "known_error": "On compounds of Pa to Cm in our tests, with or without rVV10, it missed over 50 measured formation enthalpies by 0.07 to 0.08 eV per atom and 147 volumes by 2.2% on average. Its competing phases and elements may have used any of our builds. Put on one zero, their energies agreed within 0.13 meV per atom in nine of ten, but about one magnetic run in fifty ended in another state."}, "notes": ["A learned potential took the relaxation's first steps, and DFT finished it. No distortion of lower symmetry was looked for, except any that an order of spins or orbitals brings, so the crystal may be unstable against one.", "The values with spin–orbit coupling rest on a further run, with no atom moved and the spins started along c. All the others leave it out. With Pa to Cm we haven't tested the coupling's effect on the formation energy against measurement, and it can differ much between functionals and between programs.", "The hull is built from a list of measured and predicted phases of these elements, in the same method. Most of those were relaxed by a learned potential and then loosely by DFT, which in a few left the potential's cell as it was.", "In our tests the cohesive energies of 22 transition metals missed by 0.4 eV per atom on average, and a compound carries its elements' errors in proportion.", "In our tests the cohesive energies of Th to Cm missed by up to 1 eV per atom.", "The states at the Fermi level are averaged over about 0.1 eV.", "A label such as Na1 counts that element's sites, in the structure's order.", "The formation energy is relative to bcc Na, hcp Sc (ferromagnetic in r²SCAN+rVV10, unlike the real metal; the moments lower that metal by about 40 meV per Sc atom), tetragonal Pa and trigonal Te.", "Our list of phases has no other structure of this formula, so none was compared.", "Few compounds of Pa have been made, so a missing competing phase is likelier than usual.", "A partly filled 5f shell has several states in r²SCAN, and a calculation can end in one that is up to 0.1 eV per atom above the lowest, with another gap and another ranking of the magnetic orders. In our tests, r²SCAN's volumes for metals with moments on uranium, plutonium or americium ran from 6% too small to 15% too large.", "Protactinium has no stable isotope, so this crystal is radioactive.", "DFT can miss strong correlation in the 5f bands of protactinium, so the real states at the Fermi level may be quite different.", "r²SCAN+rVV10 can give a metal moments that are too large, or that the real one lacks, and can choose the wrong order."], "caution": "Some of these results are doubtful; see the notes after them.", "structure": {"cell": {"a": 7.491, "b": 4.253, "c": 7.922, "beta": 107.75}, "sites": [["Na", "1a", 0, 0, 0], ["Na", "1e", 0.5, 0.5, 0], ["Sc", "1f", 0, 0.5, 0.5], ["Pa", "1g", 0.5, 0, 0.5], ["Te", "2m", 0.2306, 0, 0.7284], ["Te", "2n", 0.2403, 0.5, 0.2605]], "relaxed_in": "r²SCAN+rVV10", "before_relaxation": {"source": "a calculated one from the Alexandria database", "space_group": "P2/m", "cell": {"a": 7.459, "b": 4.273, "c": 8.069, "beta": 107.6}, "sites": [["Na", "1a", 0, 0, 0], ["Na", "1e", 0.5, 0.5, 0], ["Sc", "1f", 0, 0.5, 0.5], ["Pa", "1g", 0.5, 0, 0.5], ["Te", "2m", 0.2317, 0, 0.7257], ["Te", "2n", 0.2432, 0.5, 0.2646]]}}, "values": {"formation_energy_eV_per_atom": -1.222, "energy_above_hull_meV_per_atom": 23, "cohesive_energy_eV_per_atom": 4.14, "band_gap_eV": 0.0, "states_at_fermi_level_per_eV_per_atom": 0.32, "unenhanced_sommerfeld_coefficient_mJ_per_K2_per_mol_of_atoms": 0.75, "density_g_per_cm3": 5.75, "volume_Å3_per_atom": 30.05, "magnetic_order": "antiferromagnetic", "kind_of_order_is_decided_in_this_method": true, "net_moment_μB_per_formula_unit": 0.0, "formation_energy_with_spin_orbit_eV_per_atom": -1.214, "band_gap_with_spin_orbit_eV": 0.0, "states_at_fermi_level_with_spin_orbit_per_eV_per_atom": 0.4, "dimensions_of_bonding": 3, "is_polar": false, "nearest_neighbours_Å": {"Sc–Te": 2.98, "Pa–Te": 3.09, "Na–Te": 3.12}, "neighbours": {"Na1": "6 Te (4 at 3.12 and 2 at 3.14 Å) [NaTe₆ octahedron, angles 83 to 97°]", "Na2": "6 Te (2 at 3.24 and 4 at 3.25 Å) [NaTe₆ octahedron, angles 82 to 98°]", "Sc": "6 Te (4 at 2.98 and 2 at 2.99 Å) [ScTe₆ octahedron]", "Pa": "6 Te (2 at 3.09 and 4 at 3.11 Å) [PaTe₆ octahedron, angles 86 to 94°]", "Te1": "2 Sc at 2.98 Å, 1 Pa at 3.09 Å and 3 Na (1 at 3.14 and 2 at 3.25 Å)", "Te2": "1 Sc at 2.99 Å, 2 Pa at 3.11 Å and 3 Na (2 at 3.12 and 1 at 3.24 Å)"}, "lowest_mixture_of_other_formulas": [{"formula": "NaScTe2", "space_group": "R-3m", "share_of_atoms": 0.5, "formation_energy_eV_per_atom": -1.409, "structure_is_by_analogy": true}, {"formula": "Na2PaTe3", "space_group": "C2/m", "share_of_atoms": 0.375, "formation_energy_eV_per_atom": -1.164, "structure_is_from": "Alexandria"}, {"formula": "Pa7Te12", "space_group": "P-6", "share_of_atoms": 0.092, "formation_energy_eV_per_atom": -1.039, "structure_is_by_analogy": true}, {"formula": "Pa7Te", "space_group": "Fm-3m", "share_of_atoms": 0.033, "formation_energy_eV_per_atom": -0.245, "structure_is_from": "Alexandria"}], "energy_above_that_mixture_meV_per_atom": 23}, "notes_on_the_results": {"notes": ["Through its 6 Te, Na1 shares edges with 6 Na, 4 Sc and 2 Pa, and corners with 6 Pa. Through its 6 Te, Na2 shares edges with 6 Na, 2 Sc and 4 Pa, and corners with 6 Sc. Through its 6 Te, Sc shares edges with 6 Na, 2 Sc and 4 Pa, and corners with 6 Na. Through its 6 Te, Pa shares edges with 6 Na, 4 Sc and 2 Pa, and corners with 6 Na.", "The moments on protactinium are the spins alone, without the orbital moment, which opposes the spin and is usually as large or larger. The real moments on protactinium, and their order, may be quite different, and in many such metals they vanish."]}, "run_times": {"relaxation_and_ground_state": ["The learned potential PET-MAD, first guess at the structure, which DFT may not use (8 atoms): 10 s on 4 vCPUs (AMD EPYC).", "r²SCAN+rVV10 single point, 2 runs (8 atoms): 14 s (36 k-points, spin-polarised) and 20 s (200 k-points, light settings) on 4 vCPUs.", "r²SCAN+rVV10 single point, 17 runs (spin-polarised): from 6 s (8 atoms, 200 k-points, light settings) to 37 s (16 atoms, 120 k-points, light settings) on 16 vCPUs, summing to 5.3 min.", "r²SCAN+rVV10 relaxation (8 atoms, 168 k-points, spin-polarised, 5 steps): 23 s on 16 vCPUs (Intel Xeon).", "r²SCAN+rVV10 single point (16 atoms, 120 k-points, spin-polarised, light settings): 60 s on 16 vCPUs (Intel Xeon).", "r²SCAN+rVV10 single point with band energies (16 atoms, 216 k-points, bands at 162 k-points, spin-polarised): 61 s on 16 vCPUs (Intel Xeon).", "r²SCAN+rVV10 single point with density of states (16 atoms, 40 k-points, 320-point k-mesh for the density of states, spin-polarised): 40 s on 16 vCPUs (Intel Xeon).", "r²SCAN+rVV10+SOC single point with density of states (16 atoms, 40 k-points, 320-point k-mesh for the density of states): 1.7 min on 16 vCPUs (Intel Xeon).", "Together these used 2.7 vCPU-hours."]}}